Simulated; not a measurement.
{"formula": "Tl2PuSnTe4", "space_group": "P2/m", "property": "electric field gradients and quadrupole couplings", "method": {"name": "r²SCAN+rVV10", "program": "dft", "known_error": "In our tests on 74 crystals, none a known magnet or with a U, 83 quadrupole couplings lay typically 10% from the measured ones, but small ones can be far off, and in four salts with nearly degenerate d orbitals Fe's Mössbauer splittings were mostly 1.6 to 3 times too large."}, "notes": ["The gradients are for atoms at rest. Vzz is the tensor's principal value of largest size. A site's number counts its element's sites in the structure's order.", "Spin–orbit coupling is left out, which can move the gradients at and beside Tl, Pu, Sn and Te. In our tests it moved some heavy elements' by next to nothing, and Bi's in Bi₂Se₃ by over half.", "We haven't compared a gradient at Tl1 and Tl2 with measurement, so the known error doesn't cover it.", "The gradients are those of the magnetic state, whose order, uneven filling of the orbitals or slight distortion can give a site a gradient or an asymmetry that the structure's symmetry forbids. Where it makes a site's atoms differ, the largest is given.", "The remaining notes are on the crystal's structure and ground state.", "A partly filled 5f shell has several states in r²SCAN, and a calculation can end in one that is up to 0.1 eV per atom above the lowest, with another gap and another ranking of the magnetic orders. In our tests, r²SCAN's volumes for metals with moments on plutonium ran from 6% too small to 10% too large.", "The ground state's moments on plutonium are the spins alone, without the orbital moments that spin–orbit coupling brings. The real moments on plutonium, and their order, may be quite different, and in many such metals they vanish.", "DFT can miss strong correlation in the 5f bands of plutonium, so the real states at the Fermi level may be quite different.", "r²SCAN+rVV10 can give a metal moments that are too large, or that the real one lacks, and can choose the wrong order."], "caution": "Some of these results are doubtful; see the notes after them.", "structure": {"cell": {"a": 7.889, "b": 4.35, "c": 8.33, "beta": 107.42}, "sites": [["Tl", "1a", 0, 0, 0], ["Tl", "1e", 0.5, 0.5, 0], ["Pu", "1f", 0, 0.5, 0.5], ["Sn", "1g", 0.5, 0, 0.5], ["Te", "2m", 0.2383, 0, 0.7213], ["Te", "2n", 0.2566, 0.5, 0.2782]], "relaxed_in": "r²SCAN+rVV10", "starting_structure": "a calculated one from the Alexandria database"}, "values": {"sites": {"Tl1": {"Vzz_1e21_V_per_m2": -5.17, "asymmetry": 0.02}, "Tl2": {"Vzz_1e21_V_per_m2": -3.52, "asymmetry": 0.32}, "Pu": {"Vzz_1e21_V_per_m2": null}, "Sn": {"Vzz_1e21_V_per_m2": 4.4, "asymmetry": 0.21, "Vzz_axis": "at 78° to its shortest bond (to Te)"}, "Te1": {"Vzz_1e21_V_per_m2": 15.5, "asymmetry": 0.63}, "Te2": {"Vzz_1e21_V_per_m2": -19.8, "asymmetry": 0.96}}}, "ground_state": {"method": "r²SCAN+rVV10", "program": "dft", "energy_above_hull_meV_per_atom": 30, "magnetic_order": "antiferromagnetic"}, "notes_on_the_results": {"notes": ["In 10²¹ V/m², Vzz comes out as +12.5 (asymmetry 0.51) at Pu. That isn't given as a value, since the f shell may be partly filled, and this calculation can't be relied on for which of its orbitals are filled.", "At Sn, a coarser mesh of k-points changes the gradient by 7%.", "By Löwdin's projections, Sn's p orbital along the axis of Vzz holds 0.62 electrons, and the two across it 0.67 each on average. These counts move charge from anions to cations, so they compare only between sites with like neighbours, and to about 0.03 electron. In our tests an imbalance of under 0.2 electron followed the gradient poorly.", "At Tl1, Tl2, Te1 and Te2, a coarser mesh of k-points may change the gradient by up to a quarter, or by 0.04 × 10²¹ V/m² where it is small.", "Where the asymmetry is near 1, Vzz's sign and axis say little."]}, "run_times": {"this_property": ["r²SCAN+rVV10 single point with electric field gradients, with its SCF unconverged (16 atoms, 352 k-points, spin-polarised): 13 min on 16 vCPUs (AMD EPYC).", "r²SCAN+rVV10 single point with electric field gradients (16 atoms, 352 k-points, spin-polarised): 18 min on 16 vCPUs (Intel Xeon).", "r²SCAN+rVV10 single point with electric field gradients (16 atoms, 168 k-points, spin-polarised): 9.6 min on 32 vCPUs (Intel Xeon).", "r²SCAN+rVV10 single point (16 atoms, 168 k-points, spin-polarised): 16 min on 32 vCPUs (Intel Xeon).", "Together these used 22 vCPU-hours."]}}